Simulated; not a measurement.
{"series": "Core levels of the products of the adsorption of compounds of Al on Ru(0001), with a quarter layer of O in hcp hollows (2×2)", "what_changes": "the ligands", "about": "These values are gathered from the members' own records, and the series may have further members that aren't given here. A pair of members is compared in the methods that have both. The methods disagree on it if two put it in opposite orders, each by more than any stated margin, and it's otherwise too close to tell if one is within that margin. Signs are counted likewise. A percentage is null where the mean size is within the margin. Agreement between methods doesn't show that they're right.", "quantities": [{"quantity": "Al 2p3/2 binding energy from the Fermi level, in eV", "methods_and_checks": ["Plane-wave PAW DFT in VASP 6.6.1, as the difference of total energies with and without a core hole, corrected on a surface for the hole's periodic images. Each functional takes the same structure, which r²SCAN+rVV10 in our DFT code relaxed, mostly from a learned potential's proposal. Each element's binding energies are tied to one measured line, so the functionals' agreement on their size shows little, and it's their changes between members that test them. The runs have a frozen core, and on our test molecules r²SCAN's 2p shifts of Al, Si, P and S were on average 6 to 7% larger than all-electron PySCF's, by up to 0.6 eV, and some metals' were off by as large a share or more. A small shift whose initial- and final-state parts nearly cancel can be off by a larger one. A member with unlike atoms of an element gives the sort that its note names. Unless the quantity names an element, that atom can be of another element from one member to the next, as the one that binds comes first. Outside metals each face has its own zero, its vacuum level, so a change of binding energy between faces includes that of their potentials, and spectra wouldn't show it as it stands. Members can differ in their site and coverage, and their own records have the known errors."], "members": [{"member": "AlHMe2", "note": "2p3/2 of Al in CH4Al, bonded to H and C, and to O and 2 Ru of the surface; its sort is unchecked against measurements", "r²SCAN": 73.06, "RPBE": 73.09, "PBEsol": 73.05}, {"member": "AlMe3", "note": "2p3/2 of Al in C2H6Al, bonded to 2 C, and to O and 2 Ru of the surface; its sort is unchecked against measurements", "r²SCAN": 72.85, "RPBE": 72.89, "PBEsol": 72.82}, {"member": "AlH3(NMe3)", "note": "2p3/2 of Al in C3H11AlN, bonded to 2 H and N, and to O and 2 Ru of the surface; its sort is unchecked against measurements", "r²SCAN": 72.95, "RPBE": 72.99, "PBEsol": 72.87}], "agreement": {"margin": 0.1, "all methods": {"on_each_member's_sign": {"agree": 3, "disagree": 0}, "on_each_pair's_order": {"agree": 1, "disagree": 0, "too_close_to_tell": 2}}, "RPBE against r²SCAN": {"on_each_member's_sign": {"agree": 3, "disagree": 0}, "on_each_pair's_order": {"agree": 1, "disagree": 0, "too_close_to_tell": 2}, "mean_difference": 0.0367, "mean_absolute_difference_as_percent_of_the_mean_size": 0.1, "mean_absolute_difference_in_changes_between_members_as_percent_of_their_mean_size": 4.8}, "PBEsol against r²SCAN": {"on_each_member's_sign": {"agree": 3, "disagree": 0}, "on_each_pair's_order": {"agree": 2, "disagree": 0, "too_close_to_tell": 1}, "mean_difference": -0.04, "mean_absolute_difference_as_percent_of_the_mean_size": 0.1, "mean_absolute_difference_in_changes_between_members_as_percent_of_their_mean_size": 33.3}}}, {"quantity": "shift of the named atom's line from the free molecule's, in eV", "methods_and_checks": ["Plane-wave PAW DFT in VASP 6.6.1, as the difference of total energies with and without a core hole, corrected on a surface for the hole's periodic images. Each functional takes the same structure, which r²SCAN+rVV10 in our DFT code relaxed, mostly from a learned potential's proposal. Each element's binding energies are tied to one measured line, so the functionals' agreement on their size shows little, and it's their changes between members that test them. The runs have a frozen core, and on our test molecules r²SCAN's 2p shifts of Al, Si, P and S were on average 6 to 7% larger than all-electron PySCF's, by up to 0.6 eV, and some metals' were off by as large a share or more. A small shift whose initial- and final-state parts nearly cancel can be off by a larger one. A member with unlike atoms of an element gives the sort that its note names. Unless the quantity names an element, that atom can be of another element from one member to the next, as the one that binds comes first. Outside metals each face has its own zero, its vacuum level, so a change of binding energy between faces includes that of their potentials, and spectra wouldn't show it as it stands. Members can differ in their site and coverage, and their own records have the known errors."], "members": [{"member": "AlHMe2", "note": "2p3/2 of Al in CH4Al, bonded to H and C, and to O and 2 Ru of the surface; counted from free AlHMe2's Al bonded to H and 2 C; its sort is unchecked against measurements", "r²SCAN": -1.53, "RPBE": -1.64, "PBEsol": -1.43}, {"member": "AlMe3", "note": "2p3/2 of Al in C2H6Al, bonded to 2 C, and to O and 2 Ru of the surface; counted from free AlMe3's Al bonded to 3 C; its sort is unchecked against measurements", "r²SCAN": -1.28, "RPBE": -1.37, "PBEsol": -1.19}, {"member": "AlH3(NMe3)", "note": "2p3/2 of Al in C3H11AlN, bonded to 2 H and N, and to O and 2 Ru of the surface; counted from free AlH3(NMe3)'s Al bonded to 3 H and N; its sort is unchecked against measurements", "r²SCAN": -0.32, "RPBE": -0.44, "PBEsol": -0.26}], "agreement": {"margin": 0.1, "all methods": {"on_each_member's_sign": {"agree": 3, "disagree": 0}, "on_each_pair's_order": {"agree": 3, "disagree": 0}}, "RPBE against r²SCAN": {"on_each_member's_sign": {"agree": 3, "disagree": 0}, "on_each_pair's_order": {"agree": 3, "disagree": 0}, "mean_difference": -0.107, "mean_absolute_difference_as_percent_of_the_mean_size": 10.2, "mean_absolute_difference_in_changes_between_members_as_percent_of_their_mean_size": 2.5}, "PBEsol against r²SCAN": {"on_each_member's_sign": {"agree": 3, "disagree": 0}, "on_each_pair's_order": {"agree": 3, "disagree": 0}, "mean_difference": 0.0833, "mean_absolute_difference_as_percent_of_the_mean_size": 8.0, "mean_absolute_difference_in_changes_between_members_as_percent_of_their_mean_size": 3.3}}}, {"quantity": "C 1s binding energy from the Fermi level, in eV", "methods_and_checks": ["Plane-wave PAW DFT in VASP 6.6.1, as the difference of total energies with and without a core hole, corrected on a surface for the hole's periodic images. Each functional takes the same structure, which r²SCAN+rVV10 in our DFT code relaxed, mostly from a learned potential's proposal. Each element's binding energies are tied to one measured line, so the functionals' agreement on their size shows little, and it's their changes between members that test them. The runs have a frozen core, and on our test molecules r²SCAN's 2p shifts of Al, Si, P and S were on average 6 to 7% larger than all-electron PySCF's, by up to 0.6 eV, and some metals' were off by as large a share or more. A small shift whose initial- and final-state parts nearly cancel can be off by a larger one. A member with unlike atoms of an element gives the sort that its note names. Unless the quantity names an element, that atom can be of another element from one member to the next, as the one that binds comes first. Outside metals each face has its own zero, its vacuum level, so a change of binding energy between faces includes that of their potentials, and spectra wouldn't show it as it stands. Members can differ in their site and coverage, and their own records have the known errors."], "members": [{"member": "AlHMe2", "note": "1s of C in CH3, bonded to 3 H, and to 3 Ru of the surface; its sort is unchecked against measurements", "r²SCAN": 283.88, "RPBE": 283.97, "PBEsol": 284.04}, {"member": "AlMe3", "note": "1s of C in CH3, bonded to 3 H, and to 3 Ru of the surface; its sort is unchecked against measurements", "r²SCAN": 283.84, "RPBE": 283.93, "PBEsol": 284.0}, {"member": "AlH3(NMe3)", "note": "1s of C in C3H11AlN, bonded to 3 H and N; its own record has a doubt; its sort is unchecked against measurements. With a hole in every cell the work function is under 2 eV, so the species probably draws too many electrons.", "r²SCAN": 287.27, "RPBE": 287.21, "PBEsol": 287.11}], "agreement": {"margin": 0.1, "all methods": {"on_each_member's_sign": {"agree": 3, "disagree": 0}, "on_each_pair's_order": {"agree": 2, "disagree": 0, "too_close_to_tell": 1}}, "RPBE against r²SCAN": {"on_each_member's_sign": {"agree": 3, "disagree": 0}, "on_each_pair's_order": {"agree": 2, "disagree": 0, "too_close_to_tell": 1}, "mean_difference": 0.04, "mean_absolute_difference_as_percent_of_the_mean_size": 0.0, "mean_absolute_difference_in_changes_between_members_as_percent_of_their_mean_size": 4.4}, "PBEsol against r²SCAN": {"on_each_member's_sign": {"agree": 3, "disagree": 0}, "on_each_pair's_order": {"agree": 2, "disagree": 0, "too_close_to_tell": 1}, "mean_difference": 0.0533, "mean_absolute_difference_as_percent_of_the_mean_size": 0.1, "mean_absolute_difference_in_changes_between_members_as_percent_of_their_mean_size": 9.3}}}, {"quantity": "shift from the substrate's own line, of a surface atom that the species has changed, in eV", "methods_and_checks": ["Plane-wave PAW DFT in VASP 6.6.1, as the difference of total energies with and without a core hole, corrected on a surface for the hole's periodic images. Each functional takes the same structure, which r²SCAN+rVV10 in our DFT code relaxed, mostly from a learned potential's proposal. Each element's binding energies are tied to one measured line, so the functionals' agreement on their size shows little, and it's their changes between members that test them. The runs have a frozen core, and on our test molecules r²SCAN's 2p shifts of Al, Si, P and S were on average 6 to 7% larger than all-electron PySCF's, by up to 0.6 eV, and some metals' were off by as large a share or more. A small shift whose initial- and final-state parts nearly cancel can be off by a larger one. A member with unlike atoms of an element gives the sort that its note names. Unless the quantity names an element, that atom can be of another element from one member to the next, as the one that binds comes first. Outside metals each face has its own zero, its vacuum level, so a change of binding energy between faces includes that of their potentials, and spectra wouldn't show it as it stands. Members can differ in their site and coverage, and their own records have the known errors."], "members": [{"member": "AlHMe2", "note": "3d5/2 of surface Ru bonded to O and 9 Ru, and to C of the species; its sort is unchecked against measurements", "r²SCAN": 0.14, "RPBE": 0.13, "PBEsol": 0.14}, {"member": "AlMe3", "note": "3d5/2 of surface Ru bonded to O and 9 Ru, and to C of the species; its sort is unchecked against measurements", "r²SCAN": 0.11, "RPBE": 0.1, "PBEsol": 0.1}, {"member": "AlH3(NMe3)", "note": "3d5/2 of surface Ru bonded to H and 9 Ru, and to Al of the species; its sort is unchecked against measurements", "r²SCAN": -0.28, "RPBE": -0.27, "PBEsol": -0.28}], "agreement": {"margin": 0.1, "all methods": {"on_each_member's_sign": {"agree": 2, "disagree": 0, "too_close_to_tell": 1}, "on_each_pair's_order": {"agree": 2, "disagree": 0, "too_close_to_tell": 1}}, "RPBE against r²SCAN": {"on_each_member's_sign": {"agree": 2, "disagree": 0, "too_close_to_tell": 1}, "on_each_pair's_order": {"agree": 2, "disagree": 0, "too_close_to_tell": 1}, "mean_difference": -0.00333, "mean_absolute_difference_as_percent_of_the_mean_size": 5.7, "mean_absolute_difference_in_changes_between_members_as_percent_of_their_mean_size": 4.8}, "PBEsol against r²SCAN": {"on_each_member's_sign": {"agree": 2, "disagree": 0, "too_close_to_tell": 1}, "on_each_pair's_order": {"agree": 2, "disagree": 0, "too_close_to_tell": 1}, "mean_difference": -0.00333, "mean_absolute_difference_as_percent_of_the_mean_size": 1.9, "mean_absolute_difference_in_changes_between_members_as_percent_of_their_mean_size": 2.4}}}]}